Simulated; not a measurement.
{"formula": "Ti5Pt6Al", "space_group": "Cmmm", "property": "magnetic ground state among collinear orders", "method": {"name": "r²SCAN", "program": "dft", "known_error": "On metals with no moment on V to Ni or in an f shell in our tests, it told rightly whether a magnet has a net moment or is an antiferromagnet in 4 of 7, gave moments to 7 of 18 that have no magnetic order, and made weak magnets' moments several times too large. Its competing phases and elements may have used any of our builds. Put on one zero, their energies agreed within 0.13 meV per atom in nine of ten, but about one magnetic run in fifty ended in another state."}, "notes": ["The moments are spins alone, and a site's is that within a sphere whose radius is about 0.4 of its atom's shortest bond.", "A label such as Ti1 counts that element's sites, in the structure's order.", "The values with spin–orbit coupling rest on a further run, with no atom moved and the spins started along c. All the others leave it out.", "The polarisation is averaged over about 0.1 eV.", "r²SCAN can give a metal moments that are too large, or that the real one lacks, and can choose the wrong order."], "caution": "Some of these results are doubtful; see the notes after them.", "structure": {"cell": {"a": 3.98, "b": 11.97, "c": 7.674}, "sites": [["Ti", "2a", 0, 0, 0], ["Ti", "4i", 0, 0.3319, 0], ["Ti", "4j", 0, 0.3318, 0.5], ["Pt", "4l", 0, 0.5, 0.2561], ["Pt", "8n", 0, 0.1667, 0.2502], ["Al", "2d", 0, 0, 0.5]], "relaxed_in": "r²SCAN", "starting_structure": "a calculated one from the Alexandria database"}, "values": {"magnetic_order": "ferrimagnetic", "kind_of_order_is_decided_in_this_method": true, "net_moment_μB_per_formula_unit": 0.76, "magnetisation_T": 0.048, "site_moments_μB": {"Ti1": 0.58, "Ti2": 0.67, "Ti3": -0.62}, "spin_polarisation_at_fermi_level_percent": 2, "with_spin_orbit": {"sizes_of_spin_moments_μB": {"Ti": 0.63}, "net_spin_moment_μB_per_formula_unit": 0.82}, "without_it_on_the_same_k_points": {"sizes_of_spin_moments_μB": {"Ti": 0.64}, "net_spin_moment_μB_per_formula_unit": 0.83}, "list_of_orders": [{"order": "the ground state's order (spins opposed in none of the Ti2–Ti2 pairs at 2.79 Å, none of the Ti1–Ti2 pairs at 2.83 Å and all of the Ti2–Ti3 pairs at 3.84 Å)", "energy_meV_per_magnetic_atom": -8.7}, {"order": "spins opposed in none of the Ti2–Ti2 pairs at 2.79 Å, none of the Ti1–Ti2 pairs at 2.83 Å and half of the Ti2–Ti3 pairs at 3.84 Å", "energy_meV_per_magnetic_atom": -3.8}, {"order": "parallel spins", "energy_meV_per_magnetic_atom": 0}]}, "ground_state": {"method": "r²SCAN", "program": "dft", "energy_above_hull_meV_per_atom": 28}, "notes_on_the_results": {"notes": ["By their coarse meshes of k-points, the list's energies can be several meV off.", "Spins are parallel out to 2.83 Å, and opposed in all of the Ti2–Ti3 pairs at 3.84 Å and in none of the Ti1–Ti2 pairs at 3.97 Å.", "This is the lowest state found from 29 collinear starts. The list's distances and energies, per Ti, are from rougher runs with fewer k-points, on the structure relaxed from parallel spins. With the two compared states relaxed and with the full k-points, this state lies 9.6 meV per Ti below parallel spins. The list leaves out further states, from +3.4 up."]}}